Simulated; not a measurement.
{"formula": "CdSe", "space_group": "F-43m", "property": "spin–orbit splittings at the band edges", "method": {"name": "r²SCAN with spin–orbit coupling", "program": "dft", "known_error": "In our tests on 11 semiconductors with no atom heavier than tellurium, r²SCAN's split-off energies were typically 5% under the measured ones (in Carrier and Wei, arXiv:cond-mat/0403409), while its gaps are usually too narrow, and its spin splittings have had only one test against measurement (Sakano et al., arXiv:1205.3005)."}, "notes": ["The bands, and so the gap, were made self-consistent with spin–orbit coupling, with no atom moved."], "caution": "The crystal's structure or ground state is in some doubt; see the notes after the results.", "values": {"r²SCAN_gap_without_the_coupling_eV": 1.07, "r²SCAN_gap_with_the_coupling_eV": 0.96, "valence_top_at": "Γ", "conduction_bottom_at": "Γ", "valence_split_off_energy_eV": 0.35, "valence_spin_splitting_meV": 1, "conduction_spin_splitting_meV": 0, "conduction_spin_splitting_coefficient_α_eV_Å": "under 0.05"}, "measured": ["The measured band gap is 1.75 eV, at 10 K, on a film, taken here to be of the form with space group F-43m (Samarth et al., Applied Physics Letters, 1989).", "A measured gap includes the effects of vibrations and of spin–orbit coupling, which usually narrow it, and an optical one is lower again by the exciton's binding. Where the gap is indirect, a value that isn't said to be direct or indirect may be the lowest direct gap.", "Measured: band gap 1.7 eV (sphalerite, 300 K, direct).", "Measured: band gap 1.7 eV (zincblende, 300 K)."], "structure": {"cell": {"a": 6.102}, "sites": [["Cd", "4a", 0, 0, 0], ["Se", "4c", 0.25, 0.25, 0.25]], "relaxed_in": "r²SCAN+rVV10", "starting_structure": "a calculated one from the Materials Project"}, "ground_state": {"method": "r²SCAN+rVV10", "program": "dft", "energy_above_hull_meV_per_atom": 0, "magnetic_order": "none"}, "notes_on_the_results": {"notes": ["Without the coupling, the valence edge at Γ is a threefold level. With it, the edge there is fourfold, counting spins, and a twofold level lies 353 meV lower, which is the split-off energy.", "Without the coupling, the conduction edge isn't a threefold level that lies clear of the other bands, so it gets no split-off energy.", "Spins at the valence edge: the band's two branches lie within 1 meV of each other. At Γ the level is fourfold, or nearly, so no one Rashba coefficient describes it.", "Spins at the conduction edge: the band's two branches lie within 1 meV of each other. Near Γ they have no splitting that is linear in k, or one with a coefficient under 0.05 eV Å.", "The remaining notes are on the crystal's structure and ground state.", "At its size, the gap in r²SCAN+rVV10 is typically 20 to 40% too narrow, by our tests, and can be under half the real one."]}, "run_times": {"this_property": ["r²SCAN single point, 2 runs (2 atoms): 1 s (6×6×6 k-mesh) and 3 s (9×9×9 k-mesh) on 4 vCPUs.", "r²SCAN single point with band energies, 2 runs (2 atoms, 6×6×6 k-mesh): 2 s (bands at 2 k-points) and 3 s (bands at 45 k-points) on 4 vCPUs (Intel Xeon).", "r²SCAN+SOC single point with band energies (2 atoms, 6×6×6 k-mesh, with a search for the band edges): 9 s on 4 vCPUs (AMD EPYC).", "Together these used 72 vCPU-seconds."]}}